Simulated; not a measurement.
{"formula": "VO", "space_group": "P4/nmm", "property": "relaxed structure and ground state", "method": {"name": "optB86b-vdW", "program": "VASP 6.6.1", "in_general": "The crystal is relaxed with density functional theory in VASP, a plane-wave PAW code, using optB86b-vdW, a nonlocal van der Waals functional, with spin. DFT starts from a learned potential's guess (PET-MAD or PET-OMat) where that lies near the starting structure, and from the starting structure too where the guess goes far. A few collinear magnetic orders are tried wherever a moment survives, and the relaxation keeps the starting symmetry unless such an order lowers it. All this is at 0 K, for perfectly ordered crystals, without zero-point energy, spin–orbit coupling or a Hubbard U. VASP gives the energies, forces and stresses, and our own optimiser moves the atoms and the cell, with the stress corrected for the finite cutoff.", "caveats": ["This functional's exchange is a GGA's, which makes a magnetic insulator's gap far too narrow, or closes it. In our test rev-vdW-DF2 gave NiCl₂ 1.0 eV, where HSE06 gave 4.2.", "The ground state's runs didn't search the filling of the open d or f shell, so a state of lower energy, perhaps with a gap, may have been missed.", "Real VO has many of both its V and its O sites empty. This is the ideal structure, with none empty."]}, "notes": ["This functional's exchange is a GGA's, which makes a magnetic insulator's gap far too narrow, or closes it. In our test rev-vdW-DF2 gave NiCl₂ 1.0 eV, where HSE06 gave 4.2."], "values": {"volume_Å3_per_atom": 8.98, "density_g_per_cm3": 6.19, "formation_energy_eV_per_atom": -1.843, "band_gap_eV": 0.0, "magnetic_order": "antiferromagnetic", "net_spin_moment_μB_per_formula_unit": 0.0, "largest_atomic_spin_moment_μB": 1.07}, "structure": {"origin_choice": 2, "cell": {"a": 2.905, "c": 4.256}, "sites": [["V", "2c", 0.25, 0.25, 0.2072], ["O", "2c", 0.25, 0.25, 0.7056]], "relaxed_in": "optB86b-vdW", "starting_structure": "a calculated one from the Materials Project", "before_relaxation": {"space_group": "Fm-3m", "cell": {"a": 4.419}, "sites": [["V", "4a", 0, 0, 0], ["O", "4b", 0.5, 0.5, 0.5]]}}, "notes_on_the_results": {"notes": ["Relaxed VO: space group P4/nmm, 4 atoms in the primitive cell, 8.98 Å³ per atom, 6.19 g/cm³", "The crystal began in space group Fm-3m with 2 atoms in the primitive cell, and lost some of that symmetry.", "Neighbours: V has 6 O (4 at 2.09, 1 at 2.12 and 1 at 2.13 Å) and 4 V at 2.71 Å [VO₆ octahedron, angles 80 to 100°]. O has 6 V (4 at 2.09, 1 at 2.12 and 1 at 2.13 Å).", "Formation energy: −1.843 eV per atom, from bcc V (space group Im-3m) and O₂ molecules.", "Magnetism: antiferromagnetic, with no net moment. Spins are opposed in all of the V–V pairs at 2.71 Å and in none at 2.90 Å. The spins form (001) layers 1.8 to 2.5 Å apart, two up and two down. In the usual cubic axes of the undistorted crystal, they are (100) layers. The pairs that O bridges at over 140° are V–O–V at 4.11 Å (160°), all parallel; and V–O–V at 4.26 Å (180°), all opposed. The moments within atomic spheres, whose radii are about 0.4 of each atom's shortest bond and so grow with it, are V ±1.07 μB.", "This is the lowest state found from 16 collinear starts. On the structure relaxed from parallel spins, rougher runs with fewer k-points give the states these energies in meV per V, by the share of V–V pairs that are opposed: 2/3 at 2.96 Å and 1/3 at 4.18 Å (1.7 μB on V), −282; 2/3 at 2.96 Å and none at 4.18 Å (1.6 μB on V), −277; 7/12 at 2.96 Å and half at 4.18 Å (1.6 μB on V), −200; this order (1/3 at 2.96 Å and 1/3 at 4.18 Å), −135; half at 2.96 Å and all at 4.18 Å (1.8 μB on V), −115; parallel, 0. With each relaxed and with the full k-points, this state lies 405 meV per V below parallel spins. The order that is lowest in the list was relaxed too, and ended clearly higher. The list leaves out further states, from −56 up.", "This order ends lower than in the list, after a relaxation that strains the crystal by up to 1.8% and shifts atoms by up to 0.19 Å.", "Band gap (optB86b-vdW): none, so it is a metal. The density of states at the Fermi level, averaged over about 0.1 eV, is 0.46 per eV per atom."]}, "run_times": {"this_calculation": ["The learned potential PET-OMat, first guess at the structure, which DFT may not use (2 atoms): 6 s on 4 vCPUs (AMD EPYC).", "VASP, optB86b-vdW single point, 32 runs: from 11 s (2 atoms, 432 k-points, spin-polarised, light settings) to 2.4 min (8 atoms, 588 k-points, spin-polarised) on 16 vCPUs, summing to 19 min.", "The learned potential PET-OMat, finite-difference Hessian to precondition DFT's relaxation, 11 runs: from 7 s (2 atoms) to 13 s (8 atoms) on 4 vCPUs, summing to 1.7 min.", "VASP, optB86b-vdW relaxation, 11 runs (spin-polarised): from 66 s (2 atoms, 18×18×18 k-mesh, 3 steps) to 13 min (8 atoms, 256 k-points, 8 steps) on 16 vCPUs, summing to 60 min.", "VASP, optB86b-vdW single point with band energies (8 atoms, 588 k-points, bands at 164 k-points, spin-polarised): 3.6 min on 16 vCPUs (AMD EPYC).", "Together these used 22 vCPU-hours."]}}